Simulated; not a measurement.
{"formula": "Fe2Mo3O8", "space_group": "Cmc2_1", "property": "spontaneous polarisation and its reversal", "method": {"name": "r²SCAN+U (U = 2.5 eV on Fe and 2.7 eV on Mo), with a search for a non-polar structure from which the Berry phase could be followed, at 0 K", "program": "The DFT code, with our own scripts for that search", "known_error": "The error of these figures isn't known, since our tests against measurement counted no such run."}, "notes": ["References were sought only in the crystal's primitive cell. An antipolar order that needs a larger cell wasn't tried, and could lie far lower, even below the crystal.", "The remaining notes are on the crystal's structure and ground state.", "A U works against bonds between atoms of Mo or W, and favours moments in their place. There are such bonds in this crystal, whose energy above the hull may therefore be much too high, unless the competing phases have them too.", "In our tests on oxides, the gap in r²SCAN with a U missed measured ones by 0.5 eV on average, and was about as often too wide as too narrow.", "r²SCAN+U can choose the wrong magnetic order, or give one to a crystal that really has none.", "With a U, an order of the d orbitals can distort a crystal far more than it really does."], "caution": "Some of these results are doubtful; see the notes after them.", "structure": {"cell": {"a": 5.778, "b": 10.014, "c": 10.13}, "sites": [["Fe", "4a", 0, 0.1684, 0], ["Fe", "4a", 0, 0.1685, 0.4403], ["Mo", "4a", 0, 0.3548, 0.7371], ["Mo", "8b", 0.2182, 0.4275, 0.2373], ["O", "4a", 0, 0.0152, 0.8528], ["O", "4a", 0, 0.1654, 0.6345], ["O", "4a", 0, 0.3333, 0.1218], ["O", "4a", 0, 0.4996, 0.3775], ["O", "8b", 0.2342, 0.2449, 0.8471], ["O", "8b", 0.2496, 0.0826, 0.1229]], "relaxed_in": "r²SCAN+U (U = 2.5 eV on Fe and 2.7 eV on Mo)", "starting_structure": "a measured one from the Crystallography Open Database"}, "values": {"spontaneous_polarisation_μC_per_cm2": null, "switching_barrier_upper_bound_meV_per_atom": null, "polar_well_depth_upper_bound_meV_per_atom": null, "ideal_switching_field_upper_bound_MV_per_cm": null}, "ground_state": {"method": "r²SCAN+U", "program": "dft", "energy_above_hull_meV_per_atom": 94, "magnetic_order": "antiferromagnetic"}, "notes_on_the_results": {"notes": ["Those differ slightly, which adds to the error of any difference between the runs, and can by itself fail a check.", "No polarisation or barrier is given. The reference is a non-polar structure halfway to the reversed crystal, but a point on the way to it couldn't be calculated. Each atom is taken straight to a nearby place of its kind in the reversed copy, so routes on which a group turns far, and most on which layers slide, aren't tried.", "Relaxed with its symmetry held, the reference has space group P-1, and came out 35.0 meV per atom above the crystal.", "With its own axes and origin, it has a = 5.732 Å, b = 5.772 Å, c = 10.316 Å, alpha = 88.48°, beta = 81.52° and gamma = 60.32°, with Fe at 2i (0.0537, 0.2291, 0.4695), Fe at 2i (0.1914, 0.2015, 0.0318), Mo at 2i (0.1627, 0.7009, 0.2483), Mo at 2i (0.4044, 0.2937, 0.7384), Mo at 2i (0.4041, 0.7391, 0.7415), O at 2i (0.0872, 0.4116, 0.6336), O at 2i (0.0866, 0.9471, 0.6388), O at 2i (0.1803, 0.6194, 0.8559), O at 2i (0.1831, 0.1228, 0.8502), O at 2i (0.3289, 0.3765, 0.135), O at 2i (0.3356, 0.8646, 0.1337), O at 2i (0.3856, 0.5785, 0.396) and O at 2i (0.4276, 0.0614, 0.3545).", "Another reference, in space group C2/m, lies 42.6 meV per atom above the crystal. It gives no polarisation, since its moments aren't the crystal's.", "The lowest reference did relax, but we give no depth for the polar well where a calculation on its route failed or is in doubt.", "With a U this crystal's electrons have several states, which weren't searched again in the reference. That could therefore lie lower, so its energy, the well's depth and the field aren't given as values. Where a reference slides back into the crystal, it is relaxed again from a symmetric filling of the orbitals, which can leave it tens of meV per atom too high.", "The remaining notes are on the crystal's structure and ground state.", "The crystal's structure is within 0.1 Å of space group P6_3mc.", "The crystal's relaxation began in space group P6_3mc with 26 atoms in the primitive cell, and didn't keep that symmetry.", "Started from a learned potential's guess instead, DFT relaxes the crystal into another form, with space group Cmc2_1 and 12.08 Å³ per atom, which is 5 meV per atom lower, and which the energy above the hull doesn't count."]}, "run_times": {"this_property": ["r²SCAN+U relaxation, 4 runs (26 atoms, spin-polarised): from 2.7 min (120 k-points, 2 steps) to 8.1 min (32 k-points, 19 steps) on 16 vCPUs (Intel Xeon), summing to 21 min.", "r²SCAN+U relaxation, with its SCF unconverged, 3 runs (26 atoms, 32 k-points, spin-polarised): 79 s to 3.8 min each on 16 vCPUs, summing to 8.0 min.", "r²SCAN+U relaxation, 2 runs (26 atoms, 32 k-points, spin-polarised): 11 min (2 steps) and 37 min (11 steps) on 16 vCPUs (Intel Xeon).", "r²SCAN+U single point (26 atoms, 168 k-points, spin-polarised): 14 min on 16 vCPUs (Intel Xeon).", "r²SCAN+U relaxation, unconverged (26 atoms, 32 k-points, spin-polarised, 40 steps): 68 min on 16 vCPUs (AMD EPYC).", "r²SCAN+U single point, with its SCF unconverged (26 atoms, 168 k-points, spin-polarised): 7.1 min on 16 vCPUs (AMD EPYC).", "r²SCAN+U single point (26 atoms, 168 k-points, spin-polarised): 18 min on 32 vCPUs (Intel Xeon).", "r²SCAN+U single point with band energies, with its SCF unconverged, 4 runs (26 atoms, 168 k-points, spin-polarised): from 7.5 min to 38 min (both of those: bands at 24 k-points) on 16 vCPUs, summing to 96 min.", "r²SCAN+U single point with band energies, 2 runs (26 atoms, 168 k-points, spin-polarised): 15 min (bands at 24 k-points) and 17 min (bands at 145 k-points) on 32 vCPUs (Intel Xeon).", "r²SCAN+U single point with Berry-phase polarisation, with its SCF unconverged, 3 runs (26 atoms, 75 k-points, spin-polarised): 3.4 to 8.8 min each on 16 vCPUs, summing to 20 min.", "r²SCAN+U single point with band energies, 3 runs (26 atoms, 120 k-points, spin-polarised): from 3.7 min (bands at 15 k-points) to 4.9 min (bands at 67 k-points) on 16 vCPUs (Intel Xeon), summing to 13 min.", "Together these used 105 vCPU-hours."]}}